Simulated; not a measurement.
{"formula": "RaSrF4", "space_group": "I4_1/amd", "property": "refractive index and optical absorption", "method": {"name": "r²SCAN by independent particles, moved to HSE06's gap, without excitons, local fields, phonons or spin–orbit coupling", "program": "dft", "known_error": "In our tests on 54 crystals with direct gaps over 1.2 eV, it missed the refractive index measured below the gap by 3% on average, while Abbe numbers were about a quarter too high, and absorption near the edge was often only half the measured."}, "notes": ["The onsets rest on HSE06's gap, which is too narrow in such halides, and leave out excitons, which lower a real edge and so take back part of that error. In our tests on five, that gap lay from 1.5 eV under the measured edge of absorption to 0.3 above it.", "The remaining notes are on the crystal's structure and ground state.", "Nearly all the compounds of Ra from which the hull is built are copies of like elements' compounds, so a missing competing phase is likelier than usual.", "The gap of a halide in r²SCAN is typically 25 to 35% too narrow, by our tests.", "With spin–orbit coupling a gap in r²SCAN is usually too narrow, so it needn't be nearer the real one than the gap without."], "caution": "Some of these results are doubtful; see the notes after them.", "values": {"refractive_index_at_long_wavelengths": 1.5, "electronic_permittivity": 2.25, "refractive_index_at_589_nm": 1.51, "birefringence_at_long_wavelengths": 0.001, "birefringence_at_589_nm": 0.001, "abbe_number": 96, "onset_of_direct_absorption_at_1_per_μm_eV": 8.39, "onset_above_band_gap_eV": 0.31, "onset_of_direct_absorption_at_10_per_μm_eV": 9.0, "direct_absorption_at_589_nm_per_μm": 0, "efficiency_of_an_ideal_solar_cell_0.5_μm_thick_by_direct_absorption_percent": 0.0}, "structure": {"origin_choice": 2, "cell": {"a": 6.13, "c": 12.035}, "sites": [["Ra", "4a", 0, 0.75, 0.125], ["Sr", "4b", 0, 0.25, 0.375], ["F", "16f", 0.2742, 0, 0]], "relaxed_in": "r²SCAN", "starting_structure": "a guess, made by putting other elements into another crystal's structure, with its cell estimated from like compounds, by learned potentials and a fit to DFT's volumes"}, "ground_state": {"method": "r²SCAN", "program": "dft", "energy_above_hull_meV_per_atom": 28, "magnetic_order": "none"}, "notes_on_the_results": {"notes": ["Every transition is moved up by 1.34 eV, which makes the least direct gap 8.38 eV, as in HSE06. The band gap in HSE06 is 8.08 eV, and without phonons nothing is absorbed between the two.", "The transition across r²SCAN's least direct gap, at Γ, is allowed: its Kane energy 2|p|²/m is 4.21 eV, as a mean over polarisations (6.3 across c and 0.00 along c). That is summed over the 2 transitions within about 0.03 eV of the lowest. Another strong transition lies only 0.09 eV higher, and isn't counted.", "Some polarisation reaches 1 per μm at 8.38 eV, and at 8.47 eV all of them do, a spread of 0.09 eV. By axis, it is first reached at 8.38 eV across c and 8.47 eV along c.", "Up to 15 eV, the mean ε₂, smoothed by 0.1 eV, has peaks of 1.1 at 11.2 eV and 3.6 at 12.5 eV.", "Spin–orbit coupling, which is left out, narrows the least direct gap by 0.36 eV, and may move the onsets by as much."]}, "run_times": {"this_property": ["HSE06 single point with band energies (12 atoms, 3×3×3 k-mesh, bands at 5 k-points): 21 s on 16 vCPUs (Intel Xeon).", "r²SCAN single point with independent-particle optics, 2 runs (12 atoms, 75 k-points): 24 s (1 k-point for the optics, 53 empty bands) and 3.7 min (72 empty bands, k·p interpolation between the k-points) on 4 vCPUs (Intel Xeon).", "Together these used 22 vCPU-minutes."]}}